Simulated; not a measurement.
{"series": "A free film of a compound in the phase polar orthorhombic (Pca2₁) with (010) faces, 6 layers of cations thick, at its crystal's own lattice, with 2 × (O replaced by 2 F) on each face of the cell", "what_changes": "the compound", "about": "These values are gathered from the members' own records, and the series may have further members that aren't given here. A pair of members is compared in the methods that have both. The methods disagree on it if two put it in opposite orders, each by more than any stated margin, and it's otherwise too close to tell if one is within that margin. Signs are counted likewise. A percentage is null where the mean size is within the margin. Agreement between methods doesn't show that they're right.", "quantities": [{"quantity": "the mean surface energy of its two faces, against free HF and H2O at 0 K, in J/m²", "methods_and_checks": ["Single points, in VASP unless another code is named, on r²SCAN+rVV10 structures that the learned potential PET-MAD searched, at 0 K with static nuclei. One-shot HSE06 is HSE06's energy and levels on r²SCAN+rVV10's orbitals, without self-consistency. It hasn't been checked against measurements. A search with twice the effort, from another seed, found a lower form, by over 0.02 J/m², in 3 of 34 films with an ending or moved ions that keep their phase. The largest gain was 0.09 J/m², or 8% of their mean surface energy. The records give the forms so found, but a film with no such start may have missed as much."], "members": [{"member": "HfO2", "note": "It lies on another cut of the crystal than the one that breaks the fewest bonds, on which it ended higher or left its phase. Like films may lie on either cut, and a difference between them can be mainly due to that. The bare film that its change counts from lies on another cut of the crystal, so that change includes rearranging the film from one cut to the other. The bare film that its change counts from is only metastable, 0.44 J/m² over one that has left the phase, in r²SCAN+rVV10.", "r²SCAN+rVV10": -1.321, "r²SCAN": -1.474, "PBEsol": -1.219, "LDA": -1.381, "one-shot HSE06": -1.316, "HSE06": -1.318}, {"member": "ZrO2", "note": "It lies on another cut of the crystal than the one that breaks the fewest bonds, on which it ended higher or left its phase. Like films may lie on either cut, and a difference between them can be mainly due to that. The bare film that its change counts from lies on another cut of the crystal, so that change includes rearranging the film from one cut to the other. The bare film that its change counts from is only metastable, 0.37 J/m² over one that has left the phase, in r²SCAN+rVV10.", "r²SCAN+rVV10": -1.31, "r²SCAN": -1.449, "PBEsol": -1.201, "LDA": -1.354, "one-shot HSE06": -1.306, "HSE06": -1.311}, {"member": "Hf0.5Zr0.5O2", "note": "It lies on another cut of the crystal than the one that breaks the fewest bonds, on which it ended higher or left its phase. Like films may lie on either cut, and a difference between them can be mainly due to that. The bare film that its change counts from lies on another cut of the crystal, so that change includes rearranging the film from one cut to the other. The bare film that its change counts from is only metastable, 0.40 J/m² over one that has left the phase, in r²SCAN+rVV10.", "r²SCAN+rVV10": -1.316, "r²SCAN": -1.463, "PBEsol": -1.211, "LDA": -1.365, "one-shot HSE06": -1.314, "HSE06": -1.317}], "agreement": {"margin": 0.02, "all methods": {"on_each_member's_sign": {"agree": 3, "disagree": 0}, "on_each_pair's_order": {"agree": 0, "disagree": 0, "too_close_to_tell": 3}}, "r²SCAN against r²SCAN+rVV10": {"on_each_member's_sign": {"agree": 3, "disagree": 0}, "on_each_pair's_order": {"agree": 0, "disagree": 0, "too_close_to_tell": 3}, "mean_difference": -0.146, "mean_absolute_difference_as_percent_of_the_mean_size": 11.1, "mean_absolute_difference_in_changes_between_members_as_percent_of_their_mean_size": null}, "PBEsol against r²SCAN+rVV10": {"on_each_member's_sign": {"agree": 3, "disagree": 0}, "on_each_pair's_order": {"agree": 0, "disagree": 0, "too_close_to_tell": 3}, "mean_difference": 0.105, "mean_absolute_difference_as_percent_of_the_mean_size": 8.0, "mean_absolute_difference_in_changes_between_members_as_percent_of_their_mean_size": null}, "LDA against r²SCAN+rVV10": {"on_each_member's_sign": {"agree": 3, "disagree": 0}, "on_each_pair's_order": {"agree": 0, "disagree": 0, "too_close_to_tell": 3}, "mean_difference": -0.051, "mean_absolute_difference_as_percent_of_the_mean_size": 3.9, "mean_absolute_difference_in_changes_between_members_as_percent_of_their_mean_size": null}, "one-shot HSE06 against r²SCAN+rVV10": {"on_each_member's_sign": {"agree": 3, "disagree": 0}, "on_each_pair's_order": {"agree": 0, "disagree": 0, "too_close_to_tell": 3}, "mean_difference": 0.00367, "mean_absolute_difference_as_percent_of_the_mean_size": 0.3, "mean_absolute_difference_in_changes_between_members_as_percent_of_their_mean_size": null}, "HSE06 against r²SCAN+rVV10": {"on_each_member's_sign": {"agree": 3, "disagree": 0}, "on_each_pair's_order": {"agree": 0, "disagree": 0, "too_close_to_tell": 3}, "mean_difference": 0.000333, "mean_absolute_difference_as_percent_of_the_mean_size": 0.1, "mean_absolute_difference_in_changes_between_members_as_percent_of_their_mean_size": null}}}, {"quantity": "the film's energy over the compound's usual crystal, against free HF and H2O at 0 K, in meV per cation", "methods_and_checks": ["Single points, in VASP unless another code is named, on r²SCAN+rVV10 structures that the learned potential PET-MAD searched, at 0 K with static nuclei. One-shot HSE06 is HSE06's energy and levels on r²SCAN+rVV10's orbitals, without self-consistency. It hasn't been checked against measurements. A search with twice the effort, from another seed, found a lower form, by over 0.02 J/m², in 3 of 34 films with an ending or moved ions that keep their phase. The largest gain was 0.09 J/m², or 8% of their mean surface energy. The records give the forms so found, but a film with no such start may have missed as much."], "members": [{"member": "HfO2", "note": "It lies on another cut of the crystal than the one that breaks the fewest bonds, on which it ended higher or left its phase. Like films may lie on either cut, and a difference between them can be mainly due to that. The bare film that its change counts from lies on another cut of the crystal, so that change includes rearranging the film from one cut to the other. The bare film that its change counts from is only metastable, 0.44 J/m² over one that has left the phase, in r²SCAN+rVV10.", "r²SCAN+rVV10": -317.0, "r²SCAN": -342.0, "PBEsol": -273.9, "LDA": -329.6, "one-shot HSE06": -288.4, "HSE06": -288.5}, {"member": "ZrO2", "note": "It lies on another cut of the crystal than the one that breaks the fewest bonds, on which it ended higher or left its phase. Like films may lie on either cut, and a difference between them can be mainly due to that. The bare film that its change counts from lies on another cut of the crystal, so that change includes rearranging the film from one cut to the other. The bare film that its change counts from is only metastable, 0.37 J/m² over one that has left the phase, in r²SCAN+rVV10.", "r²SCAN+rVV10": -330.5, "r²SCAN": -354.3, "PBEsol": -282.6, "LDA": -337.6, "one-shot HSE06": -302.0, "HSE06": -303.0}, {"member": "Hf0.5Zr0.5O2", "note": "It lies on another cut of the crystal than the one that breaks the fewest bonds, on which it ended higher or left its phase. Like films may lie on either cut, and a difference between them can be mainly due to that. The bare film that its change counts from lies on another cut of the crystal, so that change includes rearranging the film from one cut to the other. The bare film that its change counts from is only metastable, 0.40 J/m² over one that has left the phase, in r²SCAN+rVV10.", "r²SCAN+rVV10": -325.0, "r²SCAN": -349.6, "PBEsol": -279.3, "LDA": -334.0, "one-shot HSE06": -296.9, "HSE06": -297.5}], "agreement": {"margin": 3.0, "all methods": {"on_each_member's_sign": {"agree": 3, "disagree": 0}, "on_each_pair's_order": {"agree": 3, "disagree": 0}}, "r²SCAN against r²SCAN+rVV10": {"on_each_member's_sign": {"agree": 3, "disagree": 0}, "on_each_pair's_order": {"agree": 3, "disagree": 0}, "mean_difference": -24.5, "mean_absolute_difference_as_percent_of_the_mean_size": 7.5, "mean_absolute_difference_in_changes_between_members_as_percent_of_their_mean_size": 8.9}, "PBEsol against r²SCAN+rVV10": {"on_each_member's_sign": {"agree": 3, "disagree": 0}, "on_each_pair's_order": {"agree": 3, "disagree": 0}, "mean_difference": 45.6, "mean_absolute_difference_as_percent_of_the_mean_size": 14.1, "mean_absolute_difference_in_changes_between_members_as_percent_of_their_mean_size": 35.6}, "LDA against r²SCAN+rVV10": {"on_each_member's_sign": {"agree": 3, "disagree": 0}, "on_each_pair's_order": {"agree": 3, "disagree": 0}, "mean_difference": -9.57, "mean_absolute_difference_as_percent_of_the_mean_size": 3.0, "mean_absolute_difference_in_changes_between_members_as_percent_of_their_mean_size": 40.7}, "one-shot HSE06 against r²SCAN+rVV10": {"on_each_member's_sign": {"agree": 3, "disagree": 0}, "on_each_pair's_order": {"agree": 3, "disagree": 0}, "mean_difference": 28.4, "mean_absolute_difference_as_percent_of_the_mean_size": 8.8, "mean_absolute_difference_in_changes_between_members_as_percent_of_their_mean_size": 3.7}, "HSE06 against r²SCAN+rVV10": {"on_each_member's_sign": {"agree": 3, "disagree": 0}, "on_each_pair's_order": {"agree": 3, "disagree": 0}, "mean_difference": 27.8, "mean_absolute_difference_as_percent_of_the_mean_size": 8.6, "mean_absolute_difference_in_changes_between_members_as_percent_of_their_mean_size": 7.4}}}, {"quantity": "the film's gap, in eV", "methods_and_checks": ["Single points, in VASP unless another code is named, on r²SCAN+rVV10 structures that the learned potential PET-MAD searched, at 0 K with static nuclei. One-shot HSE06 is HSE06's energy and levels on r²SCAN+rVV10's orbitals, without self-consistency. The crystals' ionisation energies in HSE06, one-shot or self-consistent, against 9 from photoemission on oxides and GaN: 7% off on average (our mark is 10%), and 3 are too large in size; the changes between them are 71% off (mark 50%), and 24 of 27 go the right way. This missed our marks. A search with twice the effort, from another seed, found a lower form, by over 0.02 J/m², in 3 of 34 films with an ending or moved ions that keep their phase. The largest gain was 0.09 J/m², or 8% of their mean surface energy. The records give the forms so found, but a film with no such start may have missed as much. One-shot gaps are wider than self-consistent ones by 10% in TiO2, 32% in CeO2, and within 5% of them in our other compounds that had both."], "members": [{"member": "HfO2", "note": "It lies on another cut of the crystal than the one that breaks the fewest bonds, on which it ended higher or left its phase. Like films may lie on either cut, and a difference between them can be mainly due to that. The bare film that its change counts from lies on another cut of the crystal, so that change includes rearranging the film from one cut to the other. The bare film that its change counts from is only metastable, 0.44 J/m² over one that has left the phase, in r²SCAN+rVV10.", "r²SCAN+rVV10": 5.07, "one-shot HSE06": 6.35, "HSE06": 6.25}, {"member": "ZrO2", "note": "It lies on another cut of the crystal than the one that breaks the fewest bonds, on which it ended higher or left its phase. Like films may lie on either cut, and a difference between them can be mainly due to that. The bare film that its change counts from lies on another cut of the crystal, so that change includes rearranging the film from one cut to the other. The bare film that its change counts from is only metastable, 0.37 J/m² over one that has left the phase, in r²SCAN+rVV10.", "r²SCAN+rVV10": 4.46, "one-shot HSE06": 5.72, "HSE06": 5.61}, {"member": "Hf0.5Zr0.5O2", "note": "It lies on another cut of the crystal than the one that breaks the fewest bonds, on which it ended higher or left its phase. Like films may lie on either cut, and a difference between them can be mainly due to that. The bare film that its change counts from lies on another cut of the crystal, so that change includes rearranging the film from one cut to the other. The bare film that its change counts from is only metastable, 0.40 J/m² over one that has left the phase, in r²SCAN+rVV10.", "r²SCAN+rVV10": 4.62, "one-shot HSE06": 5.86, "HSE06": 5.77}], "agreement": {"margin": 0.05, "all methods": {"on_each_member's_sign": {"agree": 3, "disagree": 0}, "on_each_pair's_order": {"agree": 3, "disagree": 0}}, "one-shot HSE06 against r²SCAN+rVV10": {"on_each_member's_sign": {"agree": 3, "disagree": 0}, "on_each_pair's_order": {"agree": 3, "disagree": 0}, "mean_difference": 1.26, "mean_absolute_difference_as_percent_of_the_mean_size": 26.7, "mean_absolute_difference_in_changes_between_members_as_percent_of_their_mean_size": 6.6}, "HSE06 against r²SCAN+rVV10": {"on_each_member's_sign": {"agree": 3, "disagree": 0}, "on_each_pair's_order": {"agree": 3, "disagree": 0}, "mean_difference": 1.16, "mean_absolute_difference_as_percent_of_the_mean_size": 24.6, "mean_absolute_difference_in_changes_between_members_as_percent_of_their_mean_size": 4.9}}}, {"quantity": "the crystal's ionisation energy through the film's faces, as their mean, in eV", "methods_and_checks": ["Single points, in VASP unless another code is named, on r²SCAN+rVV10 structures that the learned potential PET-MAD searched, at 0 K with static nuclei. One-shot HSE06 is HSE06's energy and levels on r²SCAN+rVV10's orbitals, without self-consistency. The crystals' ionisation energies in HSE06, one-shot or self-consistent, against 9 from photoemission on oxides and GaN: 7% off on average (our mark is 10%), and 3 are too large in size; the changes between them are 71% off (mark 50%), and 24 of 27 go the right way. This missed our marks. A search with twice the effort, from another seed, found a lower form, by over 0.02 J/m², in 3 of 34 films with an ending or moved ions that keep their phase. The largest gain was 0.09 J/m², or 8% of their mean surface energy. The records give the forms so found, but a film with no such start may have missed as much. One-shot gaps are wider than self-consistent ones by 10% in TiO2, 32% in CeO2, and within 5% of them in our other compounds that had both."], "members": [{"member": "HfO2", "note": "It lies on another cut of the crystal than the one that breaks the fewest bonds, on which it ended higher or left its phase. Like films may lie on either cut, and a difference between them can be mainly due to that. The bare film that its change counts from lies on another cut of the crystal, so that change includes rearranging the film from one cut to the other. The bare film that its change counts from is only metastable, 0.44 J/m² over one that has left the phase, in r²SCAN+rVV10.", "r²SCAN+rVV10": 8.05, "one-shot HSE06": 8.8, "HSE06": 8.86}, {"member": "ZrO2", "note": "It lies on another cut of the crystal than the one that breaks the fewest bonds, on which it ended higher or left its phase. Like films may lie on either cut, and a difference between them can be mainly due to that. The bare film that its change counts from lies on another cut of the crystal, so that change includes rearranging the film from one cut to the other. The bare film that its change counts from is only metastable, 0.37 J/m² over one that has left the phase, in r²SCAN+rVV10.", "r²SCAN+rVV10": 8.08, "one-shot HSE06": 8.83, "HSE06": 8.88}, {"member": "Hf0.5Zr0.5O2", "note": "It lies on another cut of the crystal than the one that breaks the fewest bonds, on which it ended higher or left its phase. Like films may lie on either cut, and a difference between them can be mainly due to that. The bare film that its change counts from lies on another cut of the crystal, so that change includes rearranging the film from one cut to the other. The bare film that its change counts from is only metastable, 0.40 J/m² over one that has left the phase, in r²SCAN+rVV10.", "r²SCAN+rVV10": 8.07, "one-shot HSE06": 8.82, "HSE06": 8.87}], "agreement": {"margin": 0.05, "all methods": {"on_each_member's_sign": {"agree": 3, "disagree": 0}, "on_each_pair's_order": {"agree": 0, "disagree": 0, "too_close_to_tell": 3}}, "one-shot HSE06 against r²SCAN+rVV10": {"on_each_member's_sign": {"agree": 3, "disagree": 0}, "on_each_pair's_order": {"agree": 0, "disagree": 0, "too_close_to_tell": 3}, "mean_difference": 0.75, "mean_absolute_difference_as_percent_of_the_mean_size": 9.3, "mean_absolute_difference_in_changes_between_members_as_percent_of_their_mean_size": null}, "HSE06 against r²SCAN+rVV10": {"on_each_member's_sign": {"agree": 3, "disagree": 0}, "on_each_pair's_order": {"agree": 0, "disagree": 0, "too_close_to_tell": 3}, "mean_difference": 0.803, "mean_absolute_difference_as_percent_of_the_mean_size": 10.0, "mean_absolute_difference_in_changes_between_members_as_percent_of_their_mean_size": null}}}, {"quantity": "the energy of the change from the bare film, against free HF and H2O at 0 K, in eV for each (O replaced by 2 F)", "methods_and_checks": ["Single points, in VASP unless another code is named, on r²SCAN+rVV10 structures that the learned potential PET-MAD searched, at 0 K with static nuclei. One-shot HSE06 is HSE06's energy and levels on r²SCAN+rVV10's orbitals, without self-consistency. It hasn't been checked against measurements. A search with twice the effort, from another seed, found a lower form, by over 0.02 J/m², in 3 of 34 films with an ending or moved ions that keep their phase. The largest gain was 0.09 J/m², or 8% of their mean surface energy. The records give the forms so found, but a film with no such start may have missed as much."], "members": [{"member": "HfO2", "note": "It lies on another cut of the crystal than the one that breaks the fewest bonds, on which it ended higher or left its phase. Like films may lie on either cut, and a difference between them can be mainly due to that. The bare film that its change counts from lies on another cut of the crystal, so that change includes rearranging the film from one cut to the other. The bare film that its change counts from is only metastable, 0.44 J/m² over one that has left the phase, in r²SCAN+rVV10.", "r²SCAN+rVV10": -2.999, "r²SCAN": -2.92, "PBEsol": -2.575, "LDA": -2.885, "one-shot HSE06": -2.669, "HSE06": -2.667}, {"member": "ZrO2", "note": "It lies on another cut of the crystal than the one that breaks the fewest bonds, on which it ended higher or left its phase. Like films may lie on either cut, and a difference between them can be mainly due to that. The bare film that its change counts from lies on another cut of the crystal, so that change includes rearranging the film from one cut to the other. The bare film that its change counts from is only metastable, 0.37 J/m² over one that has left the phase, in r²SCAN+rVV10.", "r²SCAN+rVV10": -2.847, "r²SCAN": -2.771, "PBEsol": -2.435, "LDA": -2.747, "one-shot HSE06": -2.556, "HSE06": -2.558}, {"member": "Hf0.5Zr0.5O2", "note": "It lies on another cut of the crystal than the one that breaks the fewest bonds, on which it ended higher or left its phase. Like films may lie on either cut, and a difference between them can be mainly due to that. The bare film that its change counts from lies on another cut of the crystal, so that change includes rearranging the film from one cut to the other. The bare film that its change counts from is only metastable, 0.40 J/m² over one that has left the phase, in r²SCAN+rVV10.", "r²SCAN+rVV10": -2.916, "r²SCAN": -2.839, "PBEsol": -2.5, "LDA": -2.81, "one-shot HSE06": -2.608, "HSE06": -2.608}], "agreement": {"margin": 0.03, "all methods": {"on_each_member's_sign": {"agree": 3, "disagree": 0}, "on_each_pair's_order": {"agree": 3, "disagree": 0}}, "r²SCAN against r²SCAN+rVV10": {"on_each_member's_sign": {"agree": 3, "disagree": 0}, "on_each_pair's_order": {"agree": 3, "disagree": 0}, "mean_difference": 0.0773, "mean_absolute_difference_as_percent_of_the_mean_size": 2.6, "mean_absolute_difference_in_changes_between_members_as_percent_of_their_mean_size": 2.0}, "PBEsol against r²SCAN+rVV10": {"on_each_member's_sign": {"agree": 3, "disagree": 0}, "on_each_pair's_order": {"agree": 3, "disagree": 0}, "mean_difference": 0.417, "mean_absolute_difference_as_percent_of_the_mean_size": 14.3, "mean_absolute_difference_in_changes_between_members_as_percent_of_their_mean_size": 7.9}, "LDA against r²SCAN+rVV10": {"on_each_member's_sign": {"agree": 3, "disagree": 0}, "on_each_pair's_order": {"agree": 3, "disagree": 0}, "mean_difference": 0.107, "mean_absolute_difference_as_percent_of_the_mean_size": 3.7, "mean_absolute_difference_in_changes_between_members_as_percent_of_their_mean_size": 9.2}, "one-shot HSE06 against r²SCAN+rVV10": {"on_each_member's_sign": {"agree": 3, "disagree": 0}, "on_each_pair's_order": {"agree": 3, "disagree": 0}, "mean_difference": 0.31, "mean_absolute_difference_as_percent_of_the_mean_size": 10.6, "mean_absolute_difference_in_changes_between_members_as_percent_of_their_mean_size": 25.7}, "HSE06 against r²SCAN+rVV10": {"on_each_member's_sign": {"agree": 3, "disagree": 0}, "on_each_pair's_order": {"agree": 3, "disagree": 0}, "mean_difference": 0.31, "mean_absolute_difference_as_percent_of_the_mean_size": 10.6, "mean_absolute_difference_in_changes_between_members_as_percent_of_their_mean_size": 28.3}}}, {"quantity": "the mean surface stress, in N/m", "methods_and_checks": ["Single points, in VASP unless another code is named, on r²SCAN+rVV10 structures that the learned potential PET-MAD searched, at 0 K with static nuclei. One-shot HSE06 is HSE06's energy and levels on r²SCAN+rVV10's orbitals, without self-consistency. It hasn't been checked against measurements. A search with twice the effort, from another seed, found a lower form, by over 0.02 J/m², in 3 of 34 films with an ending or moved ions that keep their phase. The largest gain was 0.09 J/m², or 8% of their mean surface energy. The records give the forms so found, but a film with no such start may have missed as much."], "members": [{"member": "HfO2", "note": "It lies on another cut of the crystal than the one that breaks the fewest bonds, on which it ended higher or left its phase. Like films may lie on either cut, and a difference between them can be mainly due to that. The bare film that its change counts from lies on another cut of the crystal, so that change includes rearranging the film from one cut to the other. The bare film that its change counts from is only metastable, 0.44 J/m² over one that has left the phase, in r²SCAN+rVV10.", "r²SCAN+rVV10": 0.59}, {"member": "ZrO2", "note": "It lies on another cut of the crystal than the one that breaks the fewest bonds, on which it ended higher or left its phase. Like films may lie on either cut, and a difference between them can be mainly due to that. The bare film that its change counts from lies on another cut of the crystal, so that change includes rearranging the film from one cut to the other. The bare film that its change counts from is only metastable, 0.37 J/m² over one that has left the phase, in r²SCAN+rVV10.", "r²SCAN+rVV10": 0.66}, {"member": "Hf0.5Zr0.5O2", "note": "It lies on another cut of the crystal than the one that breaks the fewest bonds, on which it ended higher or left its phase. Like films may lie on either cut, and a difference between them can be mainly due to that. The bare film that its change counts from lies on another cut of the crystal, so that change includes rearranging the film from one cut to the other. The bare film that its change counts from is only metastable, 0.40 J/m² over one that has left the phase, in r²SCAN+rVV10.", "r²SCAN+rVV10": 0.66}]}, {"quantity": "the polar shift in the film's middle, as a percentage of the crystal's", "methods_and_checks": ["Single points, in VASP unless another code is named, on r²SCAN+rVV10 structures that the learned potential PET-MAD searched, at 0 K with static nuclei. One-shot HSE06 is HSE06's energy and levels on r²SCAN+rVV10's orbitals, without self-consistency. It hasn't been checked against measurements. A search with twice the effort, from another seed, found a lower form, by over 0.02 J/m², in 3 of 34 films with an ending or moved ions that keep their phase. The largest gain was 0.09 J/m², or 8% of their mean surface energy. The records give the forms so found, but a film with no such start may have missed as much."], "members": [{"member": "HfO2", "note": "It lies on another cut of the crystal than the one that breaks the fewest bonds, on which it ended higher or left its phase. Like films may lie on either cut, and a difference between them can be mainly due to that. The bare film that its change counts from lies on another cut of the crystal, so that change includes rearranging the film from one cut to the other. The bare film that its change counts from is only metastable, 0.44 J/m² over one that has left the phase, in r²SCAN+rVV10.", "r²SCAN+rVV10": 99.0}, {"member": "ZrO2", "note": "It lies on another cut of the crystal than the one that breaks the fewest bonds, on which it ended higher or left its phase. Like films may lie on either cut, and a difference between them can be mainly due to that. The bare film that its change counts from lies on another cut of the crystal, so that change includes rearranging the film from one cut to the other. The bare film that its change counts from is only metastable, 0.37 J/m² over one that has left the phase, in r²SCAN+rVV10.", "r²SCAN+rVV10": 97.0}, {"member": "Hf0.5Zr0.5O2", "note": "It lies on another cut of the crystal than the one that breaks the fewest bonds, on which it ended higher or left its phase. Like films may lie on either cut, and a difference between them can be mainly due to that. The bare film that its change counts from lies on another cut of the crystal, so that change includes rearranging the film from one cut to the other. The bare film that its change counts from is only metastable, 0.40 J/m² over one that has left the phase, in r²SCAN+rVV10.", "r²SCAN+rVV10": 97.0}]}]}